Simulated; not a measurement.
{"formula": "Cu3Au4Zn2", "space_group": "C2/m", "property": "optical response and colour of a metal", "method": {"name": "r²SCAN", "program": "dft", "known_error": "In our tests on 21 metals, its reflectance near 633 nm missed the measured one by 4 percentage points in the median, but by 19 to 28 in copper, TiN and AuAl₂, and in an earlier test by 38 in VN."}, "notes": ["The spectrum is that of independent particles, without local fields or spin–orbit coupling. The free electrons' damping isn't calculated, but taken as 0.1 eV. The transitions between bands are smeared by 0.1 eV, and their lifetimes, which would smooth peaks and dips, are left out.", "A reflectance is a flat surface's at normal incidence, and the colour is that of its mirror reflection in daylight. They and ε are means over polarisations. The film is free-standing and has that mean ε, and the sunlight is AM1.5G. The sphere is far smaller than the wavelength, and a value for a range is a mean over photon energy.", "r²SCAN puts the filled d bands of Cu and Au too high, so any transitions from them begin too low, in a true metal by some tenths of an eV.", "The lowest plasmon is taken as the first energy at which ε₁ rises through zero with an ε₂ under 2, or under 5 if that zero is sharp."], "structure": {"cell": {"a": 8.409, "b": 3.97, "c": 8.176, "beta": 104.59}, "sites": [["Cu", "2a", 0, 0, 0], ["Cu", "4i", 0.3397, 0, 0.4536], ["Au", "4i", 0.0157, 0, 0.3331], ["Au", "4i", 0.3352, 0, 0.1118], ["Zn", "4i", 0.3209, 0, 0.7672]], "relaxed_in": "r²SCAN", "starting_structure": "a calculated one from the Alexandria database"}, "values": {"unscreened_plasma_energy_of_free_electrons_eV": 7.72, "least_unscreened_plasma_energy_over_polarisations_eV": 7.04, "polarisation_of_plasmon_and_onset": "in the direction in which the crystal conducts best", "lowest_plasmon_eV": null, "interband_onset_eV": null, "reflectance_percent": {"450 nm": 49, "550 nm": 70, "633 nm": 88, "650 nm": 89}, "permittivity_at_633_nm": {"ε1": -15, "ε2": 4.2}, "interband_ε2": {"0.5 eV": 67, "0.75 eV": 52, "1 eV": 42, "1.25 eV": 16, "1.5 eV": 7.5, "2 eV": 3.4, "3 eV": 7.7, "5 eV": 4.8}, "plasmonic_quality_−ε1/ε2_at_633_nm": 3.7, "colour_CIELAB": {"L*": 88, "a*": 7, "b*": 20, "C*": 21}, "sunlight_absorbed_by_an_opaque_piece_percent": 20, "daylight_through_a_10_nm_film_percent": 49, "width_of_hyperbolic_range_eV": 0.0, "absorption_of_a_small_sphere_in_water_um2_per_um3": {"400 to 700 nm": 28, "700 to 1350 nm": 1.1}, "mean_interband_ε2_from_800_to_2500_nm": 35}, "ground_state": {"method": "r²SCAN", "program": "dft", "energy_above_hull_meV_per_atom": 3, "magnetic_order": "none"}, "notes_on_the_results": {"notes": ["The free electrons' plasma energy is 7.72 eV (8.3 at 11° from a, 7.8 along b and 7.0 at 25° from c). The plasmon is given for light polarised in the direction in which the crystal conducts best. That polarisation's ε₁ first rises through zero at 8.32 eV, but with an ε₂ of 2.9 that is too damped to count as a plasmon. With such a loss a zero counts only if its width is under a fifth of its energy, and this one's width is more than that energy. That polarisation has no plasmon up to 21 eV.", "Up to 8 eV, the mean ε₂ of the transitions between bands has a local peak of 8.5 at 3.4 eV. For light polarised in the direction in which the crystal conducts best, the ε₂ of the transitions between bands is already over 1 at 0.3 eV, the lowest energy that is looked at, so no onset is given.", "At 633 nm, depending on the polarisation, the reflectance runs from 87 to 89%, a contrast of 3 points by the unrounded values.", "The absorption of a small sphere of it in water has no strong, clear peak between 0.5 and 5 eV, but rises to 89 μm² per μm³ by 5 eV. The sphere's plasmon needs ε₁ near −3.5 and a small ε₂.", "From 7.36 eV to 8 eV, the highest that is looked at, ε₁ is negative for one polarisation and positive for another. But to count as hyperbolic it has to be larger in size than ε₂ in both, and no such range is 0.05 eV wide. Within that stretch it comes nearest at 7.84 eV, where ε is −0.16 + 3.2i at 18° from a and 0.16 + 3.4i at 32° from c."]}, "run_times": {"this_property": ["r²SCAN single point with independent-particle optics (9 atoms, 540 k-points, 270-point k-mesh for the optics, 121 bands, k·p interpolation between the k-points): 53 s on 16 vCPUs (AMD EPYC)."]}}